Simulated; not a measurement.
{"formula": "Sr2SbCl", "space_group": "I4_1/amd", "property": "Bader charges", "method": {"name": "r²SCAN+rVV10, with Bader's analysis of the density", "program": "our DFT code", "known_error": "In our tests on over 100 crystals, our DFT code's and VASP's mean charges of an element differed by 0.01 e in the median, and by about 0.3 e at most, in perchlorates, where our DFT code's match a calculation with all the electrons."}, "notes": ["A Bader charge is not an oxidation state: in a salt it's usually smaller, and in an alloy it also counts how the atoms share the space.", "Our own script averages the atoms' charges, and gives any maximum of the density on a bond between two like atoms of a non-metal or metalloid to those atoms.", "The values leave out spin–orbit coupling.", "The remaining notes are on the crystal's structure and ground state.", "Without spin–orbit coupling, a narrow gap in r²SCAN+rVV10 of a compound of Sb, Te, Hg or Tl can be too wide as well as too narrow."], "structure": {"origin_choice": 2, "cell": {"a": 6.452, "c": 13.061}, "sites": [["Sr", "8e", 0, 0.25, 0.1216], ["Sb", "4a", 0, 0.75, 0.125], ["Cl", "4b", 0, 0.25, 0.375]], "relaxed_in": "r²SCAN+rVV10", "starting_structure": "a calculated one from the Alexandria database"}, "values": {"mean_charges_e": {"Sr": 1.46, "Sb": -2.0, "Cl": -0.92}, "mean_basin_volumes_Å3": {"Sr": 21.4, "Sb": 56.6, "Cl": 36.6}}, "ground_state": {"method": "r²SCAN+rVV10", "program": "our DFT code", "energy_above_hull_meV_per_atom": 71, "magnetic_order": "none"}, "run_times": {"this_property": ["Our DFT code, r²SCAN+rVV10 single point with Bader charges (8 atoms, 147 k-points): 32 s on 4 vCPUs (Intel Xeon)."]}}